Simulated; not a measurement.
{"formula": "Sr2FeWO6", "space_group": "P-1", "property": "refractive index and optical absorption", "method": {"name": "r²SCAN+U by independent particles, moved to HSE06's gap, without excitons, local fields, phonons or spin–orbit coupling", "program": "dft", "known_error": "We have no test on magnets, and in our tests on 54 other crystals with direct gaps over 1.2 eV, it missed the refractive index measured below the gap by 3% on average."}, "notes": ["Those differ slightly, which adds to the error of any difference between the runs, and can by itself fail a check.", "In a magnet one shift for all transitions is crude, and those within an ion's own shell, which colour many such crystals, are missing. If p, d or f levels of W form a band edge, spin–orbit coupling mixes them, which can brighten a weak or forbidden transition, though not one that parity forbids, and can shrink the spread between polarisations.", "The onsets share the error of HSE06's gap. In our tests on 44 magnetic insulators of 3d metals, HSE06 missed the measured gap, mostly an edge of absorption, by 0.7 eV on average, and was usually too wide.", "The remaining notes are on the crystal's structure and ground state.", "In our tests on oxides, the gap in r²SCAN with a U missed measured ones by 0.5 eV on average, and was about as often too wide as too narrow.", "r²SCAN+U can choose the wrong magnetic order, or give one to a crystal that really has none."], "caution": "The crystal's structure or ground state is in some doubt; see the notes after the results.", "structure": {"cell": {"a": 5.578, "b": 5.693, "c": 9.709, "alpha": 89.21, "beta": 73.24, "gamma": 60.29}, "sites": [["Sr", "2i", 0.2516, 0.3795, 0.1265], ["Sr", "2i", 0.2516, 0.8745, 0.6219], ["Fe", "1a", 0, 0, 0], ["Fe", "1g", 0, 0.5, 0.5], ["W", "2i", 0.495, 0.2479, 0.7515], ["O", "2i", 0.211, 0.1439, 0.8463], ["O", "2i", 0.2294, 0.6526, 0.3475], ["O", "2i", 0.2659, 0.5912, 0.8802], ["O", "2i", 0.287, 0.0929, 0.3793], ["O", "2i", 0.2732, 0.4173, 0.6194], ["O", "2i", 0.299, 0.9139, 0.1165]], "relaxed_in": "r²SCAN+U (U = 2.5 eV on Fe and 3 eV on W)", "starting_structure": "a calculated one from the Materials Project"}, "values": {"refractive_index_at_long_wavelengths": 2.23, "electronic_permittivity": 4.95, "refractive_index_at_589_nm": 2.51, "refractive_index_at_589_nm_by_polarisation": {"at 42° from c": 2.43, "at 19° from a": 2.46, "at 49° from c": 2.64}, "birefringence_at_long_wavelengths": 0.053, "birefringence_at_589_nm": 0.217, "abbe_number": null, "onset_of_direct_absorption_at_1_per_μm_eV": 2.2, "onset_above_band_gap_eV": 0.15, "onset_of_direct_absorption_at_10_per_μm_eV": 2.37, "direct_absorption_at_589_nm_per_μm": 0, "efficiency_of_an_ideal_solar_cell_0.5_μm_thick_by_direct_absorption_percent": 15.4}, "ground_state": {"method": "r²SCAN+U", "program": "dft", "energy_above_hull_meV_per_atom": 0, "magnetic_order": "antiferromagnetic"}, "notes_on_the_results": {"notes": ["Every transition is moved up by 0.35 eV, which makes the least direct gap 2.13 eV, as in HSE06. The band gap in HSE06 is 2.05 eV, and without phonons nothing is absorbed between the two.", "The transition across r²SCAN+U's least direct gap is forbidden or nearly so: its Kane energy 2|p|²/m is under 0.01 eV. The first transition at that point whose mean Kane energy is 1 eV or more lies 2.53 eV higher.", "Some polarisation reaches 1 per μm at 2.18 eV, and at 2.37 eV all of them do, a spread of 0.19 eV. The first polarisation lies at 39° from c and the last at 33° from b, 88° apart.", "Up to 9 eV, the mean ε₂, smoothed, has peaks of 3.2 at 2.6 eV, 1.4 at 3.9 eV and 7.1 at 5.5 eV.", "The mean index rises by 0.0986 from 656 to 486 nm, for an Abbe number of 15.4, which doesn't count, since the crystal absorbs at or near those wavelengths.", "Sunlight (AM1.5G) offers 13.4 mA/cm² above the band gap of 2.05 eV, of which a film 500 nm thick on a mirror, with no reflection at its front, absorbs 9.6 by direct transitions. With only the radiative loss of a perfect absorber with that gap, a film's efficiency would be 15.4%.", "The remaining notes are on the crystal's structure and ground state.", "The lowest calculated mixture of competing phases rests on the fitted energy of Fe, with which that metal's compounds are usually off by 0.1 eV for each of its atoms, and seldom by over 0.3. Alloys and other metal-rich compounds of Fe are left out in r²SCAN+U, and one of them might lower the mixture."]}, "run_times": {"this_property": ["HSE06 single point with band energies (40 atoms, 18 k-points, bands at 7 k-points, spin-polarised): 1.9 min on 32 vCPUs (AMD EPYC).", "PBEsol+U single point, 2 runs (40 atoms, 8 k-points, spin-polarised): 23 to 28 s each on 4 vCPUs (AMD EPYC).", "PBEsol+U search for the lowest filling of the orbitals (40 atoms, 8 k-points, spin-polarised, light settings): 91 s on 4 vCPUs (AMD EPYC).", "HSE06 single point with band energies (40 atoms, 18 k-points, bands at 7 k-points, spin-polarised): 16 min on 32 vCPUs (AMD EPYC).", "r²SCAN+U single point with independent-particle optics, 2 runs (40 atoms, 84 k-points, spin-polarised): 5.2 min (1 k-point for the optics, 135 empty bands) and 98 min (192 empty bands) on 16 vCPUs (AMD EPYC).", "Together these used 37 vCPU-hours."]}}